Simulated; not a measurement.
{"formula": "Ba3YSb3", "space_group": "C2/c", "property": "Mössbauer parameters", "of": {"nucleus": "121Sb"}, "method": {"name": "r²SCAN+rVV10", "program": "dft", "known_error": "In our tests its isomer shifts missed 16 measured ones by 0.5 mm/s on average, and its quadrupole couplings missed 83 measured ones of various elements, three of them Sb's, by 10% in the median."}, "notes": ["The parameters are for atoms at rest. Velocities are for the γ ray of 37.13 keV. The coupling is eQVzz, for the ground level's tabulated quadrupole moment Q of −543 mb (Stone, IAEA, INDC(NDS)-0833, 2021). A site's number counts its element's sites in the structure's order.", "The isomer shift is against InSb, from the density at the nucleus by a straight line that is fitted to the measured shifts of 16 sites. In our tests that line put InSb itself at +0.47 mm/s, and not at zero. How well it ranks similar crystals hasn't been tested.", "Spin–orbit coupling is left out, which can move the gradients at and beside Sb. In our tests it moved some heavy elements' by next to nothing, and Bi's in Bi₂Se₃ by over half.", "The remaining notes are on the crystal's structure and ground state.", "Without spin–orbit coupling, a narrow gap in r²SCAN+rVV10 of a compound of Sb, Te, Hg or Tl can be too wide as well as too narrow."], "values": {"sites": {"Sb1": {"isomer_shift_mm_per_s": 1.16, "quadrupole_coupling_mm_per_s": 2.08, "Vzz_1e21_V_per_m2": -4.74, "asymmetry": 0.2, "Vzz_axis": "towards a neighbouring Ba"}, "Sb2": {"isomer_shift_mm_per_s": 1.2, "quadrupole_coupling_mm_per_s": 2.93, "Vzz_1e21_V_per_m2": -6.69, "asymmetry": 0.3, "Vzz_axis": "at 30° to its shortest bond (to Y)"}}, "mean_isomer_shift_mm_per_s": 1.19}, "structure": {"cell": {"a": 10.601, "b": 13.646, "c": 8.612, "beta": 119.89}, "sites": [["Ba", "4a", 0, 0, 0], ["Ba", "8f", 0.1668, 0.2925, 0.1966], ["Y", "4e", 0, 0.5591, 0.25], ["Sb", "4e", 0, 0.7873, 0.25], ["Sb", "8f", 0.2017, 0.4312, 0.5707]], "relaxed_in": "r²SCAN+rVV10", "starting_structure": "a guess, made by putting other elements into another crystal's structure, and relaxing or resizing it with learned potentials"}, "ground_state": {"method": "r²SCAN+rVV10", "program": "dft", "energy_above_hull_meV_per_atom": 0, "magnetic_order": "none"}, "notes_on_the_results": {"notes": ["By Löwdin's projections, Sb1's valence shell holds 1.51 s and 3.97 p electrons, of which the p orbital along the axis of Vzz holds 1.32 electrons, and the two across it 1.33 each on average; Sb2's valence shell holds 1.55 s and 4.01 p electrons, of which the p orbital along the axis of Vzz holds 1.36 electrons, and the two across it 1.33 each on average. These counts move charge from anions to cations, so they compare only between sites with like neighbours, and to about 0.03 electron. In our tests an imbalance of under 0.2 electron followed the gradient poorly. In a few test crystals an s electron was worth about −19 mm/s of shift, and a p electron +1."]}, "run_times": {"this_property": ["r²SCAN+rVV10 single point with electric field gradients (14 atoms, 80 k-points): 14 s on 16 vCPUs (AMD EPYC).", "r²SCAN+rVV10 single point (14 atoms, 80 k-points): 14 s on 16 vCPUs (AMD EPYC).", "Together these used 7.5 vCPU-minutes."]}}